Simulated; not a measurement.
{"formula": "Fe6NiGe6", "space_group": "Immm", "property": "magnetic ground state among collinear orders", "method": {"name": "r²SCAN", "program": "dft", "known_error": "On metals of V to Ni other than oxides and halides in our tests, it told rightly whether a magnet has a net moment or is an antiferromagnet in 82 of 96, made strong magnets' net moments 14% too large on average, and gave moments to 13 of 22 that have no magnetic order. Its competing phases and elements may have used any of our builds. Put on one zero, their energies agreed within 0.13 meV per atom in nine of ten, but about one magnetic run in fifty ended in another state."}, "notes": ["The moments are spins alone, and a site's is that within a sphere whose radius is about 0.4 of its atom's shortest bond.", "A label such as Fe1 counts that element's sites, in the structure's order.", "r²SCAN puts the magnetic metals Cr, Fe and Co too low in energy beside many of their compounds, so one that has been made can seem unstable, most of all where that element is among its competing phases.", "Plain r²SCAN's moments in the antiferromagnetic metals that we tested were about right where the measured ones are large, but 1 to 2 μB too high where those are about 2 μB or less. Plain r²SCAN also gives moments, small or large, to many metals that have no magnetic order."], "caution": "Some of these results are doubtful; see the notes after them.", "structure": {"cell": {"a": 5.014, "b": 8.05, "c": 8.641}, "sites": [["Fe", "4g", 0, 0.2583, 0], ["Fe", "8k", 0.25, 0.25, 0.25], ["Ni", "2b", 0, 0.5, 0.5], ["Ge", "4h", 0, 0.1678, 0.5], ["Ge", "4i", 0, 0, 0.155], ["Ge", "4j", 0.5, 0, 0.3158]], "relaxed_in": "r²SCAN", "starting_structure": "a calculated one from the Alexandria database"}, "values": {"magnetic_order": "antiferromagnetic", "kind_of_order_is_decided_in_this_method": true, "net_moment_μB_per_formula_unit": 0.0, "site_moments_μB": {"Fe1": [2.41, -2.41], "Fe2": [2.36, -2.36], "Ge1": [0.07, -0.07]}, "list_of_orders": [{"order": "the ground state's order (spins opposed in none of the Fe1–Fe2 pairs at 2.50 Å, all of the Fe1–Fe1 pairs at 3.88 Å and all of the Fe2–Fe2 pairs at 4.03 Å)", "energy_meV_per_magnetic_atom": -16.6}, {"order": "parallel spins", "energy_meV_per_magnetic_atom": 0}, {"order": "spins opposed in half of the Fe1–Fe2 pairs at 2.50 Å, all of the Fe1–Fe1 pairs at 3.88 Å and all of the Fe2–Fe2 pairs at 4.03 Å", "energy_meV_per_magnetic_atom": 80}, {"order": "spins opposed in all of the Fe1–Fe2 pairs at 2.50 Å, all of the Fe1–Fe1 pairs at 3.88 Å and all of the Fe2–Fe2 pairs at 4.03 Å", "energy_meV_per_magnetic_atom": 182}]}, "ground_state": {"method": "r²SCAN", "program": "dft", "energy_above_hull_meV_per_atom": 120}, "notes_on_the_results": {"notes": ["By their coarse meshes of k-points, the list's energies can be several meV off.", "Spins are parallel out to 2.51 Å, and opposed in all of the Fe1–Fe1 pairs at 3.89 Å and in all of the Fe2–Fe2 pairs at 4.03 Å. The spins form alternating (010) layers, 4.0 Å apart.", "This is the lowest state found from 24 collinear starts. The list's distances and energies, per Fe, are from rougher runs with fewer k-points, on the structure relaxed from parallel spins. With the two compared states relaxed and with the full k-points, this state lies 19.1 meV per Fe below parallel spins. The list leaves out further states, from +88 up."]}}